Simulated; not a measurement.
{"formula": "Ca2GaBiAs", "space_group": "P2_1/m", "property": "Bader charges", "method": {"name": "r²SCAN+rVV10, with Bader's analysis of the density", "program": "our DFT code", "known_error": "In our tests on over 100 crystals, our DFT code's and VASP's mean charges of an element differed by 0.01 e in the median, and by about 0.3 e at most, in perchlorates, where our DFT code's match a calculation with all the electrons."}, "notes": ["A Bader charge is not an oxidation state: in a salt it's usually smaller, and in an alloy it also counts how the atoms share the space.", "Our own script averages the atoms' charges, and gives any maximum of the density on a bond between two like atoms of a non-metal or metalloid to those atoms.", "Electrons between the atoms, as in an electride, count as an atom's unless the density has a maximum there.", "The values leave out spin–orbit coupling."], "values": {"mean_charges_e": {"Ca": 1.41, "Ga": -0.22, "Bi": -1.0, "As": -1.61}, "mean_basin_volumes_Å3": {"Ca": 15.6, "Ga": 25.4, "Bi": 47.8, "As": 37.1}}, "structure": {"cell": {"a": 7.185, "b": 4.336, "c": 9.463, "beta": 106.24}, "sites": [["Ca", "2e", 0.2302, 0.25, 0.4894], ["Ca", "2e", 0.2329, 0.25, 0.8954], ["Ga", "2e", 0.4931, 0.25, 0.2865], ["Bi", "2e", 0.7362, 0.25, 0.8263], ["As", "2e", 0.8344, 0.25, 0.3137]], "relaxed_in": "r²SCAN+rVV10", "starting_structure": "a calculated one from the Alexandria database"}, "ground_state": {"method": "r²SCAN+rVV10", "program": "our DFT code", "energy_above_hull_meV_per_atom": 117, "magnetic_order": "none"}, "run_times": {"this_property": ["Our DFT code, r²SCAN+rVV10 single point with Bader charges (10 atoms, 320 k-points): 30 s on 16 vCPUs (Intel Xeon)."]}}